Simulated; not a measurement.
{"formula": "Cu3FeS8", "space_group": "R-3", "property": "Bader charges", "method": {"name": "r²SCAN, with Bader's analysis of the density", "program": "our DFT code", "known_error": "In our tests on over 100 crystals, our DFT code's and VASP's mean charges of an element differed by 0.01 e in the median, and by about 0.3 e at most, in perchlorates, where our DFT code's match a calculation with all the electrons."}, "notes": ["A Bader charge is not an oxidation state: in a salt it's usually smaller, and in an alloy it also counts how the atoms share the space.", "Our own script averages the atoms' charges, and gives any maximum of the density on a bond between two like atoms of a non-metal or metalloid to those atoms.", "Electrons between the atoms, as in an electride, count as an atom's unless the density has a maximum there."], "structure": {"cell": {"a": 8.005, "c": 9.92}, "sites": [["Cu", "9d", 0.5, 0, 0.5], ["Fe", "3b", 0, 0, 0.5], ["S", "6c", 0, 0, 0.1014], ["S", "18f", 0.0289, 0.2538, 0.3732]], "relaxed_in": "r²SCAN", "starting_structure": "a calculated one from the Materials Project"}, "values": {"mean_charges_e": {"Cu": 0.67, "Fe": 0.86, "S": -0.36}, "mean_basin_volumes_Å3": {"Cu": 10.8, "Fe": 9.6, "S": 17.7}}, "ground_state": {"method": "r²SCAN", "program": "our DFT code", "energy_above_hull_meV_per_atom": 21, "magnetic_order": "none"}, "run_times": {"this_property": ["Our DFT code, r²SCAN single point with Bader charges (12 atoms, 432 k-points): 12 s on 16 vCPUs (AMD EPYC)."]}}